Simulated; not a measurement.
{"formula": "Ca3NbN3", "space_group": "Cmcm", "property": "vacancy", "of": {"defect": "Ca vacancy", "site": ["Ca", "4c", 0, 0.107, 0.25], "charge": 0}, "method": {"name": "r²SCAN supercell, relaxed in a fixed cell", "program": "dft", "known_error": "In 25 pure metals the vacancy's energy was 0.3 eV from the measured one on average and up to 1.1 eV off, and five vacancies other than O's in compounds with a gap were 0.2 to 1.1 eV too low; no alloy or metallic compound was checked, and of magnetic compounds only two oxides, whose O vacancies were 0.3 and 0.9 eV too high."}, "notes": ["It is in a supercell of 84 atoms that repeats every 10.3 Å.", "Only the neutral defect was calculated, though in a crystal with a gap a charged one may cost less.", "An element's sites are numbered in the order in which the structure lists them."], "caution": "Some of these results are doubtful; see the notes after them.", "values": {"formation_energy_with_its_atom_put_in_its_element_eV": 3.51, "the_same_with_no_atom_moved_eV": 4.94, "element_as": "fcc Ca (space group Fm-3m)", "change_of_net_moment_muB": null}, "structure": {"cell": {"a": 8.756, "b": 10.628, "c": 5.134}, "sites": [["Ca", "4c", 0, 0.107, 0.25], ["Ca", "8g", 0.2201, 0.3885, 0.25], ["Nb", "4c", 0, 0.6915, 0.25], ["N", "4c", 0, 0.8739, 0.25], ["N", "8g", 0.2033, 0.6175, 0.25]], "relaxed_in": "r²SCAN", "starting_structure": "a calculated one from the Open Quantum Materials Database"}, "ground_state": {"method": "r²SCAN", "program": "dft", "energy_above_hull_meV_per_atom": 5, "magnetic_order": "none"}, "notes_on_the_results": {"notes": ["Of the sites that DFT relaxed, the cheapest is Ca1.", "Relaxing moves the nearest atoms: 5 N by 0.22 Å outwards on average.", "It has a moment of 0.53 μB. This cell's electrons don't divide between the spins in whole numbers, as a lone defect's would, so its moment is unsure. The crystal's gap in r²SCAN is 0.90 eV, and the vacancy leaves 2.0 empty states about 0.2 eV above the valence band.", "Many real oxides, nitrides and halides trap a hole on one or two anions beside a cation's vacancy, and a functional without exact exchange tends to spread it. So such a vacancy's empty levels may lie much deeper in the gap, and nothing here shows that it is a shallow acceptor.", "A learned potential (PET-OMat) gave DFT its first guesses, and found no other low minimum by pushing the atoms around this vacancy. Seven further starting structures for DFT had a new bond between two of the vacancy's anions. Those gave no clearly lower form. Also relaxed: Ca2 from its first guess, 0.74 eV higher (its largest move is N's 0.30 Å and its shortest new contact is Ca–N at 2.54 Å); Ca2 from a starting structure with bonded anions, 2.45 eV higher (its largest move is N's 3.64 Å, its shortest new contact is N–N at 1.52 Å and its highest filled level lies about 0.8 eV above the valence band); Ca1 from a starting structure with bonded anions, 2.79 eV higher (its largest move is N's 2.07 Å and its shortest new contact is N–N at 1.34 Å); Ca2 from a starting structure with bonded anions, 2.82 eV higher; Ca2 from a starting structure with bonded anions, 3.68 eV higher; Ca1 from a starting structure with bonded anions, 5.33 eV higher; Ca2 from a starting structure with bonded anions, 5.76 eV higher; Ca1 from a starting structure with bonded anions, 6.00 eV higher.", "The crystal lies above a mixture that has elemental Ca, so Ca's chemical potential in it may be above the element's, which would raise the energy by as much.", "The remaining notes are on the crystal's structure and ground state.", "At its size, the gap in r²SCAN is typically 20 to 40% too narrow, by our tests, and can be under half the real one."]}, "run_times": {"this_property": ["The learned potential PET-OMat, relaxations of a supercell with a vacancy (83 atoms, 2 defect positions): 49 s on 16 vCPUs (AMD EPYC).", "r²SCAN relaxation in a fixed cell, 15 runs (15 k-points): from 40 s (84 atoms, 5 steps) to 9.0 min (83 atoms, spin-polarised, 8 steps) on 16 vCPUs, summing to 41 min.", "r²SCAN single point, 23 runs (83 atoms, spin-polarised): from 52 s to 10 min (both of those: 15 k-points) on 16 vCPUs, summing to 54 min.", "r²SCAN single point, 2 runs (14 atoms): 6 s (90 k-points) and 10 s (216 k-points) on 4 vCPUs (AMD EPYC).", "Together these used 25 vCPU-hours.", "Its runs, timed or not, include those on the perfect crystal, but not any shared ones behind its element's energy."]}}